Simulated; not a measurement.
{"formula": "Ga2O3", "crystal": "β-Ga2O3", "space_group": "C2/m", "property": "how much a point defect lowers the lattice thermal conductivity", "of": {"defect": "C on O's site", "site": "4i (0.4963, 0, 0.7561)", "charge": 0, "unpaired_electrons": 0, "guest's_distance_from_that_site_in_r²SCAN_Å": 0.58, "masses_amu": {"C": 12.0, "O": 16.0}, "1e20_per_cm3_as_percent_of_the_atoms": 0.11}, "series": ["Defects on O's site in β-Ga2O3, at a charge of 0, as scatterers of heat", "C on O's site in β-Ga2O3, at each charge, as a scatterer of heat", "C on O's site in different crystals, at a charge of 0, as a scatterer of heat"], "method": {"programs": "VASP 6.6.1 for the forces, phono3py 4.13 for three-phonon scattering and the Boltzmann equation, FourPhonon 1.3 for four-phonon scattering, and our own scripts for the sum over the three lowest branches, isotope scattering (by Tamura's formula), relaxations, force constants and T-matrix", "steps": ["The defect's spin and starting structure were taken from a separate search of ours in VASP, among several structures.", "It was relaxed in r²SCAN in supercells of 90 and 160 sites, and from r²SCAN's structure in HSE06 and in PBEsol in 90, each at that method's own lattice constants. Its distances and stretching constants are given for the large supercell in r²SCAN, and for the small one in the other two.", "In each of those, force constants were calculated for the guest and its first neighbours, and for any far-moved or spin-bearing atoms and their neighbours, by moves of ±0.02 Å, with symmetry used for equivalent atoms. In r²SCAN's small supercell that was done for the nearest 19 atoms, out to about the second neighbours, and every method takes the outer ones' part from there. HSE06 and PBEsol take the change from the small supercell to the large one from r²SCAN. Further out, to about 9 Å, the change in the force constants comes from the defect's strain and the pure crystal's third-order constants.", "Each phonon's rate of scattering is the T-matrix's, which holds to all orders for one defect in an endless crystal (after Mingo and others, 2010). It's averaged over the defect's orientations, multiplied by the concentration, and added to the phonon's other rates. A rate that is given for a frequency is a weighted mean over the phonons within about 12% of it, each scaled to it as the fourth power (or within about 20% and as the square, for the pure crystal's). So near a sharp resonance it can be far from the rate at that very frequency. Mass and bonds interfere, so their separate parts don't add up to the whole. A resonance here is a frequency at which one scattering channel's phase shift rises through an odd multiple of π/2, where that channel scatters as strongly as it can. It may be sharp or very broad, and is counted only if the shift goes on by at least 0.1π before it falls back. The shifts are found with the crystal's spectrum smoothed over about 0.2% of its highest frequency, so a resonance that needs a sharper feature of that spectrum, such as a flat band's edge, isn't counted. In 200 tests on coarser grids of frequencies and wavevectors, 96% gave the same result within 3%. In the others the lowest resonance moved by up to 60%, or was found on only one grid.", "The pure crystal was relaxed in each method, at 0 K and with no thermal expansion. HSE06's was relaxed in r²SCAN with the hybrid's change in the forces and stress added, as found in a supercell of 90 atoms.", "Its harmonic force constants come from moving each atom by ±0.02 Å, in r²SCAN in a supercell of 160 atoms. HSE06's and PBEsol's are those, plus the method's own difference from r²SCAN in 90 atoms. Each supercell has one k-point, away from Γ, and a cutoff of 420 eV. The dipoles' long-range part has VASP's Born charges in PBEsol, and the electronic permittivity in r²SCAN from our DFT code. It's multiplied by 1.05 in HSE06 and 0.91 in PBEsol, as fitted to their distant force constants.", "Its third- and fourth-order constants were fitted to the forces in small, randomly shaken supercells, in r²SCAN and in PBEsol. HSE06 has no fit of its own. It takes r²SCAN's, with the third order multiplied by 0.99, the ratio of the two methods' cubic forces in one shaken supercell.", "The conductivity is the lattice's alone, with three-phonon, four-phonon and natural isotope scattering, and is a mean over directions unless one is named. Relaxation times were summed over a mesh of 2,990 wavevectors, except in the three lowest branches, which our own script summed over 6,000 distinct ones that crowd towards Γ. There the three- and four-phonon rates are interpolated, with the three-phonon ones near Γ calculated on meshes two and four times as fine. For longer waves than were calculated, both are taken to fall as the square of the frequency. What the full solution of the Boltzmann equation adds to the relaxation times' result was taken from a mesh of 126 wavevectors, and the tunnelling between branches was added."], "known_error": "This method missed our pass mark against measurements at 300 K. For 11 impurities that give few free carriers, r²SCAN's added thermal resistivity is typically off by a factor of 1.6, either way, where the mark was 1.5. The worst three are off by 2.5 to 3, and the conductivity itself typically by 22%. Of 21 pairs of their samples that differ clearly, 15 are in the right order. A twelfth impurity gave no result. No oxide is in that check. The change in the force constants is cut off beyond the nearest atoms, in every method alike. Against r²SCAN's own forces for a frozen sound wave, on ten dopants, that put the bonds' part of the scattering off by about 10% in the middle of the acoustic band, and by a typical factor of 1.5 (2.7 at worst) at the lowest frequencies tested, either way. Against published calculations of 12 defects, r²SCAN's added resistivity is within 40% for nine. For three shallow dopants it's about two to four times smaller than theirs, which we haven't explained."}, "results": {"r²SCAN": {"mean_conductivity_at_300_K_W_per_m_K": {"pure": 19.0, "1e17 per cm³": 19.0, "1e18 per cm³": 19.0, "1e19 per cm³": 18.8, "1e20 per cm³": 16.9, "1e21 per cm³": 11.3}, "defects_per_cm3_that_lower_it_by": {"a tenth": 8.9e+19, "half": "over 1e21"}, "with_1e20_defects_per_cm3": {"fall_at_300_K_percent": 11, "added_thermal_resistivity_at_300_K_m_K_per_kW": 6.5, "conductivity_at_300_K_with_part_of_the_scattering_W_per_m_K": {"the change of mass alone": 19.0, "the change of the bonds alone": 16.9}, "other_conductivities_W_per_m_K": {"along a, at 300 K": {"pure": 14.1, "with_defects": 12.9}, "along b, at 300 K": {"pure": 24.5, "with_defects": 21.2}, "across a and b, at 300 K": {"pure": 18.6, "with_defects": 16.7}, "at 200 K": {"pure": 32.5, "with_defects": 27.0}, "at 400 K": {"pure": 13.6, "with_defects": 12.5}, "at 600 K": {"pure": 8.71, "with_defects": 8.27}, "with boundaries that limit free paths to 20 nm, at 300 K": {"pure": 6.17, "with_defects": 5.46}, "with boundaries that limit free paths to 100 nm, at 300 K": {"pure": 10.2, "with_defects": 8.8}, "with boundaries that limit free paths to 1000 nm, at 300 K": {"pure": 15.0, "with_defects": 13.1}}, "below_which_half_of_the_heat_is_carried_by_relaxation_times_at_300_K": {"frequency_THz": {"pure": 2.3}, "free_path_nm": {"pure": 79}}, "mean_scattering_rates_of_phonons_at_300_K_per_ns": {"1 THz": {"by_the_defects": 0.21, "by_their_mass_alone": 0.00024, "by_their_bonds_alone": 0.21, "in_the_pure_crystal": 16}, "1.5 THz": {"by_the_defects": 0.99, "by_their_mass_alone": 0.0012, "by_their_bonds_alone": 0.99, "in_the_pure_crystal": 36}, "2 THz": {"by_the_defects": 4.9, "by_their_mass_alone": 0.0041, "by_their_bonds_alone": 4.9, "in_the_pure_crystal": 63}, "3 THz": {"by_the_defects": 15, "by_their_mass_alone": 0.02, "by_their_bonds_alone": 15, "in_the_pure_crystal": 130}, "4 THz": {"by_the_defects": 65, "by_their_mass_alone": 0.074, "by_their_bonds_alone": 65, "in_the_pure_crystal": 210}, "6 THz": {"by_the_defects": 83, "by_their_mass_alone": 2.5, "by_their_bonds_alone": 83, "in_the_pure_crystal": 320}}}, "lowest_resonance": {"frequency_THz": 5.8}, "the_guest's_neighbours": [{"to": "1 O", "distance_Å": 1.62, "stretching_constant_eV_per_Å2": 4.3}, {"to": "2 Ga", "distance_Å": 1.94, "stretching_constant_eV_per_Å2": 12.9}, {"to": "1 Ga", "distance_Å": 1.98, "stretching_constant_eV_per_Å2": 11.3}], "O's_neighbours_in_the_pure_crystal": [{"to": "2 Ga", "distance_Å": 1.84, "stretching_constant_eV_per_Å2": 13.1}, {"to": "1 Ga", "distance_Å": 1.94, "stretching_constant_eV_per_Å2": 6.0}], "principal_stiffnesses_against_moving_that_atom_alone_eV_per_Å2": {"C": [14.4, 25.1, 27.1], "O in the pure crystal": [5.3, 22.5, 25.8]}}, "HSE06": {"mean_conductivity_at_300_K_W_per_m_K": {"pure": 16.4, "1e17 per cm³": 16.4, "1e18 per cm³": 16.4, "1e19 per cm³": 16.2, "1e20 per cm³": 14.8, "1e21 per cm³": 10.2}, "defects_per_cm3_that_lower_it_by": {"a tenth": 1e+20, "half": "over 1e21"}, "with_1e20_defects_per_cm3": {"fall_at_300_K_percent": 9.7, "added_thermal_resistivity_at_300_K_m_K_per_kW": 6.5, "conductivity_at_300_K_with_part_of_the_scattering_W_per_m_K": {"the change of mass alone": 16.4, "the change of the bonds alone": 14.8}, "other_conductivities_W_per_m_K": {"along a, at 300 K": {"pure": 12.1, "with_defects": 11.2}, "along b, at 300 K": {"pure": 20.9, "with_defects": 18.4}, "across a and b, at 300 K": {"pure": 16.3, "with_defects": 14.9}, "at 200 K": {"pure": 27.7, "with_defects": 23.5}, "at 400 K": {"pure": 11.8, "with_defects": 11.0}, "at 600 K": {"pure": 7.61, "with_defects": 7.29}, "with boundaries that limit free paths to 20 nm, at 300 K": {"pure": 5.65, "with_defects": 5.07}, "with boundaries that limit free paths to 100 nm, at 300 K": {"pure": 9.04, "with_defects": 7.96}, "with boundaries that limit free paths to 1000 nm, at 300 K": {"pure": 13.1, "with_defects": 11.6}}, "below_which_half_of_the_heat_is_carried_by_relaxation_times_at_300_K": {"frequency_THz": {"pure": 2.2}, "free_path_nm": {"pure": 74}}, "mean_scattering_rates_of_phonons_at_300_K_per_ns": {"1 THz": {"by_the_defects": 0.2, "by_their_mass_alone": 0.00023, "by_their_bonds_alone": 0.2, "in_the_pure_crystal": 21}, "1.5 THz": {"by_the_defects": 1.1, "by_their_mass_alone": 0.0011, "by_their_bonds_alone": 1.1, "in_the_pure_crystal": 47}, "2 THz": {"by_the_defects": 6.3, "by_their_mass_alone": 0.0041, "by_their_bonds_alone": 6.3, "in_the_pure_crystal": 82}, "3 THz": {"by_the_defects": 17, "by_their_mass_alone": 0.017, "by_their_bonds_alone": 17, "in_the_pure_crystal": 160}, "4 THz": {"by_the_defects": 69, "by_their_mass_alone": 0.06, "by_their_bonds_alone": 69, "in_the_pure_crystal": 280}, "6 THz": {"by_the_defects": 83, "by_their_mass_alone": 0.91, "by_their_bonds_alone": 82, "in_the_pure_crystal": 380}}}, "lowest_resonance": {"frequency_THz": 5.8}, "the_guest's_neighbours": [{"to": "1 O", "distance_Å": 1.58, "stretching_constant_eV_per_Å2": 7.1}, {"to": "2 Ga", "distance_Å": 1.94, "stretching_constant_eV_per_Å2": 12.6}, {"to": "1 Ga", "distance_Å": 1.98, "stretching_constant_eV_per_Å2": 11.2}], "O's_neighbours_in_the_pure_crystal": [{"to": "2 Ga", "distance_Å": 1.84, "stretching_constant_eV_per_Å2": 12.7}, {"to": "1 Ga", "distance_Å": 1.94, "stretching_constant_eV_per_Å2": 5.4}], "principal_stiffnesses_against_moving_that_atom_alone_eV_per_Å2": {"C": [17.9, 25.4, 27.3], "O in the pure crystal": [5.7, 21.9, 26.0]}}, "PBEsol": {"mean_conductivity_at_300_K_W_per_m_K": {"pure": 17.2, "1e17 per cm³": 17.2, "1e18 per cm³": 17.2, "1e19 per cm³": 17.0, "1e20 per cm³": 15.3, "1e21 per cm³": 10.2}, "defects_per_cm3_that_lower_it_by": {"a tenth": 8.7e+19, "half": "over 1e21"}, "with_1e20_defects_per_cm3": {"fall_at_300_K_percent": 11, "added_thermal_resistivity_at_300_K_m_K_per_kW": 7.3, "conductivity_at_300_K_with_part_of_the_scattering_W_per_m_K": {"the change of mass alone": 17.2, "the change of the bonds alone": 15.3}, "other_conductivities_W_per_m_K": {"along a, at 300 K": {"pure": 12.5, "with_defects": 11.5}, "along b, at 300 K": {"pure": 22.4, "with_defects": 19.5}, "across a and b, at 300 K": {"pure": 16.8, "with_defects": 15.0}, "at 200 K": {"pure": 29.1, "with_defects": 24.1}, "at 400 K": {"pure": 12.3, "with_defects": 11.3}, "at 600 K": {"pure": 7.93, "with_defects": 7.53}, "with boundaries that limit free paths to 20 nm, at 300 K": {"pure": 5.83, "with_defects": 5.15}, "with boundaries that limit free paths to 100 nm, at 300 K": {"pure": 9.48, "with_defects": 8.19}, "with boundaries that limit free paths to 1000 nm, at 300 K": {"pure": 13.8, "with_defects": 12.0}}, "below_which_half_of_the_heat_is_carried_by_relaxation_times_at_300_K": {"frequency_THz": {"pure": 2.2}, "free_path_nm": {"pure": 72}}, "mean_scattering_rates_of_phonons_at_300_K_per_ns": {"1 THz": {"by_the_defects": 0.26, "by_their_mass_alone": 0.00027, "by_their_bonds_alone": 0.26, "in_the_pure_crystal": 18}, "1.5 THz": {"by_the_defects": 1.3, "by_their_mass_alone": 0.0013, "by_their_bonds_alone": 1.3, "in_the_pure_crystal": 40}, "2 THz": {"by_the_defects": 7.1, "by_their_mass_alone": 0.0049, "by_their_bonds_alone": 7.1, "in_the_pure_crystal": 70}, "3 THz": {"by_the_defects": 21, "by_their_mass_alone": 0.029, "by_their_bonds_alone": 21, "in_the_pure_crystal": 140}, "4 THz": {"by_the_defects": 73, "by_their_mass_alone": 0.082, "by_their_bonds_alone": 73, "in_the_pure_crystal": 230}, "6 THz": {"by_the_defects": 90, "by_their_mass_alone": 4.7, "by_their_bonds_alone": 89, "in_the_pure_crystal": 350}}}, "lowest_resonance": "none up to 7.5 THz, below which over 90% of the pure crystal's heat is carried", "the_guest's_neighbours": [{"to": "1 O", "distance_Å": 1.57, "stretching_constant_eV_per_Å2": 6.7}, {"to": "2 Ga", "distance_Å": 1.94, "stretching_constant_eV_per_Å2": 12.0}, {"to": "1 Ga", "distance_Å": 1.98, "stretching_constant_eV_per_Å2": 10.8}], "O's_neighbours_in_the_pure_crystal": [{"to": "2 Ga", "distance_Å": 1.84, "stretching_constant_eV_per_Å2": 12.2}, {"to": "1 Ga", "distance_Å": 1.94, "stretching_constant_eV_per_Å2": 5.6}], "principal_stiffnesses_against_moving_that_atom_alone_eV_per_Å2": {"C": [17.1, 23.7, 25.6], "O in the pure crystal": [4.6, 20.7, 24.1]}}}, "agreement": "At 300 K, 1e20 of these defects per cm³ lower the mean conductivity by 11% in r²SCAN, 9.7% in HSE06 and 11% in PBEsol. So the methods agree closely on the added resistivity, whose largest value is 1.12 times the smallest. Beside that of the O that it replaces, the guest's mean stiffness is 24% higher in r²SCAN, 32% higher in HSE06 and 34% higher in PBEsol. In every method the change of the bonds alone scatters more than that of mass. The lowest resonance is at 5.8 THz in r²SCAN and 5.8 THz in HSE06, but PBEsol has none in the range that was searched.", "structure": {"host": {"cell_in_Å": {"r²SCAN": {"a": 12.276, "b": 3.047, "c": 5.822, "β": 103.8}, "HSE06": {"a": 12.285, "b": 3.042, "c": 5.807, "β": 103.736}, "PBEsol": {"a": 12.273, "b": 3.049, "c": 5.811, "β": 103.733}}, "sites_in_r²SCAN": [["Ga", "4i", 0.0907, 0.0, 0.295], ["Ga", "4i", 0.3412, 0.0, 0.1853], ["O", "4i", 0.1647, 0.0, 0.6094], ["O", "4i", 0.1733, 0.0, 0.0629], ["O", "4i", 0.4963, 0.0, 0.7561]], "starting_structure": "a measured one from the Crystallography Open Database"}, "the_guest's_place_in_r²SCAN_as_fractions_of_the_cell": [0.505, 0.0, 0.859], "nearby_atoms_in_r²SCAN_in_Å_from_the_guest_with_x_along_a_and_y_in_the_plane_of_a_and_b": [["C", 0.0, 0.0, 0.0], ["O", -0.36, 0.0, 1.58], ["Ga", -0.92, -1.51, -0.79], ["Ga", -0.92, 1.51, -0.79], ["Ga", 1.96, 0.0, -0.26], ["O", 1.87, -1.66, 1.21], ["O", 1.87, 1.66, 1.21], ["O", -2.38, -1.57, 0.45], ["O", -2.38, 1.57, 0.45], ["Ga", 0.49, -1.58, 2.4], ["Ga", 0.49, 1.57, 2.4], ["Ga", -2.55, 0.0, 1.76], ["O", 2.34, -1.54, -1.41], ["O", 2.34, 1.55, -1.41], ["O", 0.05, 3.09, -0.59], ["O", 0.05, -3.09, -0.59], ["O", -1.41, -1.52, -2.59], ["O", -1.41, 1.52, -2.59]]}, "notes": {"on all the methods": ["These values are for this defect alone, spread at random, with no clusters or precipitates. The higher concentrations may be far more than the crystal can dissolve.", "In r²SCAN the guest has moved 0.6 Å off the site of the O that it replaces, so it isn't a plain substitution.", "Spin–orbit coupling is left out.", "In r²SCAN, the added resistivity at 1e20 per cm³ changes by 3.2% without the finest mesh of wavevectors, by relaxation times, and by 1.9% if the second neighbours' own force constants come from the strain alone.", "One of the pure crystal's shear moduli can be found from its long waves in two ways, which elasticity requires to agree. As speeds of sound, they differ by 8% in r²SCAN, probably from errors in the supercell's most distant force constants. ", "The pure crystal's own force constants and scattering rates were calculated once beforehand, in 1,291 core-hours, which the runs below leave out."]}, "run_times": ["r²SCAN relaxation in VASP (90 atoms): 1,391 s on 16 vCPUs (AMD EPYC).", "r²SCAN force constants in VASP, 6 runs (90 atoms): 1,358 to 2,731 s each on 16 vCPUs (AMD EPYC).", "the change in the force constants, and the supercell's stability, 4 runs: 1 to 2 s each on 4 vCPUs (AMD EPYC, Intel Xeon).", "r²SCAN relaxation in VASP, 2 runs (160 atoms): 448 to 2,714 s each on 32 vCPUs (AMD EPYC).", "r²SCAN force constants in VASP, 6 runs (160 atoms): 2,035 to 3,311 s each on 32 vCPUs (AMD EPYC).", "the T-matrix, and the Boltzmann equation in phono3py, 3 runs: 114 to 187 s each on 16 vCPUs (AMD EPYC, Intel Xeon).", "the scattering's phase shifts, for any resonances, 3 runs: 66 to 69 s each on 16 vCPUs (Intel Xeon).", "HSE06 relaxation in VASP, 2 runs (90 atoms): 523 to 2,018 s each on 32 vCPUs (AMD EPYC).", "HSE06 force constants in VASP, 6 runs (90 atoms): 2,257 to 3,652 s each on 32 vCPUs (AMD EPYC, Intel Xeon).", "PBEsol relaxation in VASP (90 atoms): 423 s on 16 vCPUs (AMD EPYC).", "PBEsol force constants in VASP (90 atoms): 2,707 s on 16 vCPUs (AMD EPYC)."]}